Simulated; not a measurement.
{"formula": "Sc2Ag4In3", "space_group": "P-3m1", "property": "Bader charges", "method": {"name": "r²SCAN, with Bader's analysis of the density", "program": "our DFT code", "known_error": "In our tests on over 100 crystals, our DFT code's and VASP's mean charges of an element differed by 0.01 e in the median, and by about 0.3 e at most, in perchlorates, where our DFT code's match a calculation with all the electrons."}, "notes": ["Sites are numbered by element in the order of the structure's list, and are given only where an element's atoms differ by 0.05 e or more.", "A Bader charge is not an oxidation state: in a salt it's usually smaller, and in an alloy it also counts how the atoms share the space.", "Our own script averages the atoms' charges, and gives any maximum of the density on a bond between two like atoms of a non-metal or metalloid to those atoms.", "Electrons between the atoms, as in an electride, count as an atom's unless the density has a maximum there."], "structure": {"cell": {"a": 4.821, "c": 8.886}, "sites": [["Sc", "2d", "1/3", "2/3", 0.2153], ["Ag", "2c", 0, 0, 0.3284], ["Ag", "2d", "1/3", "2/3", 0.8935], ["In", "1a", 0, 0, 0], ["In", "2d", "1/3", "2/3", 0.5712]], "relaxed_in": "r²SCAN", "starting_structure": "a calculated one from the Alexandria database"}, "values": {"mean_charges_e": {"Sc": 1.51, "Ag": -0.7, "In": -0.08}, "charges_of_unlike_sites_e": {"Ag1": -0.62, "Ag2": -0.77, "In1": 0.05, "In2": -0.15}, "mean_basin_volumes_Å3": {"Sc": 12.1, "Ag": 22.0, "In": 22.2}}, "ground_state": {"method": "r²SCAN", "program": "our DFT code", "energy_above_hull_meV_per_atom": 63, "magnetic_order": "none"}, "run_times": {"this_property": ["Our DFT code, r²SCAN single point with Bader charges (9 atoms, 576 k-points): 18 s on 4 vCPUs (AMD EPYC)."]}}